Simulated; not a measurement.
{"formula": "Cs2VTeSe2", "space_group": "C2/m", "property": "magnetic ordering temperature, exchange couplings and magnons", "method": {"name": "r²SCAN linear response, with a classical Monte Carlo", "program": "The DFT code and UppASD 6.0.2"}, "notes": ["The spins are turned slightly, with all the electrons free to relax, and the energy is mapped on E = −Σ J e·e over pairs of unit vectors, so a positive J favours parallel spins.", "The Curie–Weiss temperature is much rougher than an ordering temperature, and can have the wrong sign where couplings compete.", "A coupling's neighbours are the number of such pairs that an atom of its first site has, on average.", "With the same couplings, quantum spins S would have mean-field and Curie–Weiss temperatures (S + 1)/S times as large as these classical ones.", "The values leave out spin–orbit coupling.", "The remaining notes are on the crystal's structure and ground state.", "Without a U, the gap in r²SCAN+rVV10 of a compound with moments on an open d shell can be several times too narrow.", "r²SCAN+rVV10 can choose the wrong magnetic order, or give one to a crystal that really has none."], "caution": "Some of these results are doubtful; see the notes after them.", "values": {"neel_temperature_K": null, "mean_field_temperature_K": null, "curie_weiss_temperature_K": -279, "model_keeps_the_order": true, "magnon_bandwidth_meV": null, "mean_spins_by_hirshfeld_partitioning_μB": {"V": 0.57}, "chief_couplings": [{"pair": "V–V", "distance_Å": 2.88, "neighbours": 1, "spins": "opposed", "J_meV": -70.5}, {"pair": "V–V", "distance_Å": 7.57, "neighbours": 2, "spins": "opposed", "J_meV": -0.34}, {"pair": "V–V", "distance_Å": 8.1, "neighbours": 2, "spins": "parallel", "J_meV": -0.2}, {"pair": "V–V", "distance_Å": 9.43, "neighbours": 4, "spins": "half opposed", "J_meV": -0.05}, {"pair": "V–V", "distance_Å": 9.43, "neighbours": 2, "spins": "half opposed", "J_meV": -0.02}]}, "structure": {"cell": {"a": 14.364, "b": 7.567, "c": 10.468, "beta": 125.16}, "sites": [["Cs", "4i", 0.0753, 0, 0.3554], ["Cs", "4i", 0.2754, 0, 0.164], ["V", "4i", 0.3983, 0, 0.8427], ["Te", "4i", 0.3998, 0, 0.6048], ["Se", "4g", 0, 0.2513, 0], ["Se", "4i", 0.2178, 0, 0.7778]], "relaxed_in": "r²SCAN+rVV10", "starting_structure": "a calculated one from the Open Quantum Materials Database"}, "ground_state": {"method": "r²SCAN+rVV10", "program": "dft", "energy_above_hull_meV_per_atom": 26, "magnetic_order": "antiferromagnetic"}, "notes_on_the_results": {"notes": ["In this calculation it is an insulator. The spins of V are given the atoms' own moments, by Hirshfeld's partitioning, since the DFT code's figure for the moment that turns with each is much smaller, or of the other sign. The magnons depend on that choice, and are rough.", "All of one atom's couplings add up to: V +70.8 meV. In such a sum each counts as positive where it favours this order. The model fades them out between 7 and 14 Å, and each sum is of the faded ones, though the chief couplings are given whole. In the model, parallel spins lie 71 meV per spin above this order, with the structure held.", "This order isn't quite stable in the model, but cooling it in UppASD finds nothing that is lower by a thousandth of its energy.", "In a classical Monte Carlo (UppASD) it is disordered even at a twenty-fifth of the 274 K of mean field, so no ordering temperature or magnons are given. Its couplings of over a twentieth of the strongest join the spins only into small groups.", "The response is on a k-mesh of 36 points, with a smearing of 0.05 eV."]}, "run_times": {"this_property": ["r²SCAN single point (24 atoms, 18 k-points, spin-polarised, light settings): 31 s on 16 vCPUs (Intel Xeon).", "r²SCAN single point with exchange couplings (24 atoms, 36 k-points, spin-polarised): 12 min on 16 vCPUs (Intel Xeon).", "UppASD, classical Heisenberg Monte Carlo temperature scan with the model's ground state and spin waves (4 spins and 90 couplings per cell, supercells of some thousands of spins): 37 s on 2 vCPUs (AMD EPYC).", "Together these used 3.3 vCPU-hours."]}}